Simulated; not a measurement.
{"formula": "CsSrP", "space_group": "P4/nmm", "property": "band gap", "method": {"name": "HSE06, without phonons or spin–orbit coupling, but for the values that name the coupling", "program": "dft", "known_error": "In our tests on 150 semiconductors to which it gave 1 to 4 eV, HSE06 missed the measured gap by 0.3 eV on average, and was up to about 1 eV too narrow in ionic ones."}, "values": {"band_gap_eV": 1.97, "gap_type": "indirect", "valence_top_at": "M", "conduction_bottom_at": "Γ", "least_direct_gap_eV": 2.12, "least_direct_gap_at": "Γ", "band_gap_with_spin_orbit_eV": 1.97}, "structure": {"origin_choice": 2, "cell": {"a": 5.332, "c": 8.052}, "sites": [["Cs", "2c", 0.25, 0.25, 0.3813], ["Sr", "2a", 0.75, 0.25, 0], ["P", "2c", 0.25, 0.25, 0.817]], "relaxed_in": "r²SCAN+rVV10", "starting_structure": "a calculated one from the Open Quantum Materials Database"}, "ground_state": {"method": "r²SCAN+rVV10", "program": "dft", "energy_above_hull_meV_per_atom": 0, "band_gap_eV": 1.63, "magnetic_order": "none"}, "notes_on_the_results": {"notes": ["Spin–orbit coupling doesn't change the gap in r²SCAN on this structure, and so is taken not to change HSE06's."]}, "run_times": {"this_property": ["HSE06 single point with band energies (6 atoms, 75 k-points, bands at 4 k-points): 14 s on 16 vCPUs (Intel Xeon).", "r²SCAN single point, 2 runs (6 atoms): 5 s (36 k-points) and 8 s (245 k-points) on 4 vCPUs (Intel Xeon).", "r²SCAN single point with band energies, 2 runs (6 atoms, 36 k-points): 6 s (bands at 6 k-points) and 13 s (bands at 46 k-points) on 4 vCPUs (Intel Xeon).", "r²SCAN+SOC single point with band energies (6 atoms, 36 k-points, with a search for the band edges over many further k-points): 4 s on 16 vCPUs (AMD EPYC).", "Together these used 6.9 vCPU-minutes.", "Of these, the runs added for a study of the band edges with spin–orbit coupling (methods run: r²SCAN, r²SCAN+SOC) used 3.2 vCPU-minutes.", "A calculation may also rest on runs that weren't added for it."]}}